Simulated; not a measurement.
{"formula": "RhPdZnGa", "space_group": "P4mm", "property": "orbital make-up of the electronic states", "method": {"name": "r²SCAN, with Löwdin's projections of the states", "program": "our DFT code", "known_error": "In our tests on 61 crystals, our DFT code and VASP agreed within 0.05 eV on a centre and 1 point on a share nine times in ten, but another choice of orbitals often changes a share by 10 to 60% of itself, and typically moves a centre by 0.1 eV, or by 0.3 for an early metal's d and 0.7 for a metal's p."}, "notes": ["Our DFT code projects the states on free atoms' orbitals, made orthogonal by Löwdin's method, and our own script averages over energy, so counts and shares are approximate.", "A shell's centre is the mean energy of the middle 80% of its filled states, over all its element's atoms, and its marks are the means around their 10% and 90% points. Its count includes its share of the bonds, so a formally empty shell has one too.", "In our tests against measurement (in arXiv:1505.05245 and arXiv:2007.11150), r²SCAN put the d states of Zn and Cd 1.6 to 3.2 eV too high.", "Energies are from the Fermi level, and states are counted down to −12 eV, or −17 for Zn 3d, Ga 4s and Ga 4p. A shell may have gaps between its marks, so its centre is a mean and needn't be a level. Weight in a distant band can pull a mark far out, and the centre too.", "Densities of states are of both spins, and are converged to about 5%, except beside narrow peaks and in dips. Those at the Fermi level are averaged over about 0.1 eV, so beside a steep edge they take in its tail.", "The rest of the states lies in shells that aren't named, such as most elements' outer s, or in no orbital, as between the atoms. Most metals' empty p shells aren't projected on, so their neighbours' counts and shares take in part of that weight."], "structure": {"cell": {"a": 3.043, "c": 5.938}, "sites": [["Rh", "1a", 0, 0, 0], ["Pd", "1a", 0, 0, 0.4902], ["Zn", "1b", 0.5, 0.5, 0.748], ["Ga", "1b", 0.5, 0.5, 0.2334]], "relaxed_in": "r²SCAN", "starting_structure": "a calculated one from the Alexandria database"}, "values": {"filled_shells": {"Rh 4d": {"electrons_per_atom": 8.6, "centre_eV": -2.91, "lower_mark_eV": -5.5, "upper_mark_eV": -1.5}, "Pd 4d": {"electrons_per_atom": 9.4, "centre_eV": -3.78, "lower_mark_eV": -5.9, "upper_mark_eV": -2.2}, "Zn 3d": {"electrons_per_atom": 10.0, "centre_eV": -7.61, "lower_mark_eV": -7.9, "upper_mark_eV": -6.7}, "Ga 4s": {"electrons_per_atom": 1.1, "centre_eV": -7.99, "lower_mark_eV": -10.2, "upper_mark_eV": -3.8}, "Ga 4p": {"electrons_per_atom": 2.3, "centre_eV": -4.59, "lower_mark_eV": -8.3, "upper_mark_eV": -1.2}}, "states_at_the_fermi_level_per_eV_per_atom": 0.3, "mean_states_per_eV_per_atom_in_ranges_from_the_fermi_level": {"−1.5 to 0 eV": 0.27, "−0.3 to 0 eV": 0.25, "0 to 0.3 eV": 0.4, "0 to 1.5 eV": 0.38}, "shares_at_the_fermi_level_percent": {"Rh 4d": 38, "Ga 4p": 23, "Pd 4d": 15, "Ga 4s": 3, "Zn 3d": 1, "the rest": 20}, "states_at_the_fermi_level_per_eV_per_atom_of_its_element": {"Rh 4d": 0.46, "Pd 4d": 0.19, "Zn 3d": 0.008, "Ga 4s": 0.035, "Ga 4p": 0.28}}, "ground_state": {"method": "r²SCAN", "program": "our DFT code", "energy_above_hull_meV_per_atom": 37, "magnetic_order": "none"}, "notes_on_the_results": {"notes": ["Within 1.5 eV of the Fermi level the density of states, per eV and atom and averaged over about 0.1 eV, is highest (0.66) at the lower end of that range. Within 1.5 eV of the Fermi level it is lowest (0.19) at −0.45 eV."]}, "run_times": {"this_property": ["Our DFT code, r²SCAN single point with density of states (4 atoms, 864 k-points, 5,324-point k-mesh for the density of states): 37 s on 4 vCPUs (AMD EPYC)."]}}